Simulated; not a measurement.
{"formula": "Ga3AlN4", "space_group": "Cm", "property": "lattice thermal conductivity", "of": {"temperature_K": 300}, "method": {"name": "the phonons' Boltzmann equation with three-phonon, four-phonon and isotope scattering, and wave-like tunnelling between branches, on forces from r²SCAN", "program": "The DFT code, phono3py 4.13 and FourPhonon 1.3, with our own scripts for the force constants", "known_error": "In our test of r²SCAN near 300 K on 44 crystals that are bonded in three dimensions, it lay typically 13% above single crystals' measured values and 50% above polycrystals', and one in ten was off by a factor of 2."}, "notes": ["The conductivity is the ordered model's. Scattering by disorder is left out, so the disordered alloy's may be several times lower, above all where it mixes unlike masses.", "The conductivity is a mean over directions, for the perfect lattice as it is at 0 K, whether or not that survives to this temperature.", "The force constants were fitted to the forces in 178 randomly displaced supercells, with Born charges found by perturbation theory with r²SCAN.", "The strongest bonds set the cubic forces' share, which says little of a loosely held atom.", "The carriers' medians are weighted by the heat that each mode carries, and that of the free path needn't be the product of the other two. These medians follow whichever modes still carry the heat, so more scattering can raise them.", "Branches are counted from the lowest at each wavevector.", "The phonons' mesh has 1,350 wavevectors, and a listed mode's share of the heat is that of all its equivalent wavevectors together. The modes nearest Γ also stand for the longer waves that the mesh misses, so their shares, and those of the lowest frequencies, depend on the mesh.", "The grains' walls are taken to scatter every phonon.", "Wavevectors q are in the reciprocal axes of the conventional cell.", "The remaining notes are on the crystal's structure and ground state.", "The gap in r²SCAN is typically 20 to 30% too narrow, by our tests."], "structure": {"cell": {"a": 11.647, "b": 3.164, "c": 5.477, "beta": 118.05}, "sites": [["Ga", "2a", 0, 0, 0], ["Ga", "2a", 0.2487, 0, 0.5817], ["Ga", "2a", 0.498, 0, 0.4964], ["Al", "2a", 0.7482, 0, 0.0808], ["N", "2a", 0.1908, 0, 0.1837], ["N", "2a", 0.4379, 0, 0.7712], ["N", "2a", 0.6879, 0, 0.6937], ["N", "2a", 0.9332, 0, 0.2651]], "relaxed_in": "r²SCAN", "starting_structure": "an ordered model of a disordered alloy, made by putting other elements into a structure from the Materials Project or the Crystallography Open Database and relaxing it with the learned potential PET-OMat"}, "values": {"conductivity_W_per_m_K": 140, "conductivity_by_axis_W_per_m_K": {"a": 120, "b": 160, "c": 140}, "principal_conductivities_W_per_m_K": [120, 140, 160], "isotopically_pure_conductivity_W_per_m_K": 150, "conductivity_in_100_nm_grains_W_per_m_K": 33, "lattice_thermal_diffusivity_mm2_per_s": 55, "isochoric_heat_capacity_MJ_per_m3_K": 2.52, "heat_carriers": {"median_free_path_nm": 660, "median_speed_km_per_s": 4.3, "median_lifetime_ps": 130, "percent_of_heat_capacity_that_carries_half_the_heat": 0.91}, "frequency_below_which_heat_is_carried_cm-1": {"50%": 90, "90%": 185}, "percent_of_heat_by_frequency_cm-1": {"0 to 50": 19, "50 to 75": 19, "75 to 100": 19, "100 to 125": 15, "125 to 150": 11, "150 to 175": 6, "175 to 200": 3, "200 to 225": 2, "225 to 250": 2, "over 250": 4}, "percent_of_heat_by_branch": {"1": 32, "2": 30, "3": 25, "4": 2, "5": 2, "6": 2, "7 to 24": 7}, "modes_that_carry_the_most_heat": [{"branch": 3, "at": "q = (0, 1/15, 0)", "equivalent_wavevectors": 2, "frequency_cm-1": 59, "speed_km_per_s": 8.1, "lifetime_ps": 410, "percent_of_heat": 2.6}, {"branch": 3, "at": "q = (1/5, 0, −1/9)", "equivalent_wavevectors": 2, "frequency_cm-1": 60, "speed_km_per_s": 8.0, "lifetime_ps": 350, "percent_of_heat": 2.0}, {"branch": 3, "at": "q = (1/5, 1/15, −1/9)", "equivalent_wavevectors": 4, "frequency_cm-1": 83, "speed_km_per_s": 7.8, "lifetime_ps": 210, "percent_of_heat": 2.0}, {"branch": 3, "at": "q = (1/5, 1/15, 0)", "equivalent_wavevectors": 4, "frequency_cm-1": 76, "speed_km_per_s": 7.7, "lifetime_ps": 220, "percent_of_heat": 2.0}, {"branch": 2, "at": "q = (0, 1/15, 0)", "equivalent_wavevectors": 2, "frequency_cm-1": 32, "speed_km_per_s": 4.7, "lifetime_ps": 870, "percent_of_heat": 1.8}, {"branch": 3, "at": "q = (0, 1/15, 1/9)", "equivalent_wavevectors": 4, "frequency_cm-1": 84, "speed_km_per_s": 7.8, "lifetime_ps": 200, "percent_of_heat": 1.8}, {"branch": 3, "at": "q = (0, 0, 1/9)", "equivalent_wavevectors": 2, "frequency_cm-1": 62, "speed_km_per_s": 8.0, "lifetime_ps": 300, "percent_of_heat": 1.7}, {"branch": 1, "at": "q = (0, 0, 1/9)", "equivalent_wavevectors": 2, "frequency_cm-1": 35, "speed_km_per_s": 4.5, "lifetime_ps": 900, "percent_of_heat": 1.6}], "heat_capacity_weighted_anharmonic_linewidth_percent_of_frequency": 0.3, "cubic_forces_at_classical_thermal_displacements_percent_of_harmonic": 14, "four_phonon_percent_of_heat_carrying_phonons_scattering": 3, "tunnelling_percent_of_conductivity": 0}, "ground_state": {"method": "r²SCAN", "program": "dft", "energy_above_hull_meV_per_atom": 4, "magnetic_order": "none"}, "notes_on_the_results": {"notes": ["The direction of the lowest principal value lies 3° from the normal to b and c.", "The conductivity would be 3% higher without four-phonon scattering, and 2% lower in the relaxation-time approximation.", "Our own correction for the longest sound waves, which phono3py's mesh samples poorly, gives 14% of the conductivity.", "A separate calculation of its harmonic spectrum, by frozen waves, found no imaginary mode at its own wavevectors."]}, "run_times": {"this_property": ["Drawing of randomly displaced supercells: 2 s on 4 vCPUs (AMD EPYC).", "r²SCAN single point, 182 runs: from 5 s (24 atoms, 2×2×2 k-mesh) to 17 s (40 atoms, 12 k-points) on 4 vCPUs (AMD EPYC), summing to 27 min.", "r²SCAN DFPT permittivity and Born charges with their ground state (8 atoms, 200 k-points, further k-points of its own for the field's response): 10 s on 16 vCPUs (AMD EPYC).", "phono3py and FourPhonon, phonon Boltzmann transport with three-phonon scattering and randomly sampled four-phonon processes, after a fit of force constants to given forces (8 atoms, 1,350 three-phonon q-points): 6.5 min on 16 vCPUs (AMD EPYC).", "Together these used 3.6 vCPU-hours."]}}